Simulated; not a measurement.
{"material": "amorphous Ti₀.₇Si₀.₃O₂ on 4H-SiC", "family": "amorphous insulators on GaN and silicon carbide", "design": {"channel": "4H-SiC", "host": "Ti", "guest": "Si", "share": 0.3, "nitrogen": 0}, "what": "one periodic stack of amorphous Ti₀.₇Si₀.₃O₂ and 4H-SiC(0001), with two interfaces", "formula": "Ti23C120H24O78Si130", "method": "Quenched from the melt with the learned potential PET-MAD, and partly relaxed in r²SCAN with the channel's inner planes held. The barriers use this stack's line-up, HSE06 edges for the channel, and dielectric-dependent PBE0 edges for the vibrating glass. The channel is two mirrored halves, whose backs are capped with hydrogen and face each other across a gap.", "check_against_measurements": {"summary": "Barriers for holes were compared with 18 photoemission values from three groups, mostly of simple oxides on GaN. A change of insulator within one group's values was 0.63 eV off, against 1.03 eV for predicting no change, but among the metal oxides alone it was hardly better than predicting no change. Barriers for electrons failed the same check (1.6 eV off, no better than no change), and oxynitrides, the interface's own dipole and the other properties are unchecked.", "properties": {"barrier for holes": {"bar": "missed, with an error in a change of 0.63 eV, where 0.5 was allowed and predicting no change gives 1.03", "least_change_taken_as_resolved": "0.65 eV"}}, "failed": {"barrier for electrons": "an error in a change of 1.63 eV, against a bar of 0.50 and 1.60 for predicting no change"}}, "known_limit": "Against 12 measured cases on GaN and SiC, ten of this method's conduction edges were within about 0.8 eV, as often high as low. MgO's was about 3 eV too low, and that of an oxide of Al and Ti 1.5 eV too high. So a change in the barrier for electrons between insulators was no better than predicting none.", "caveats": ["By our own rule, a cell is partly crystallised if its cations' strongest Bragg peak is over half a perfect crystal's. Glassy ones have 0.15 to 0.4 of it, and some lie between.", "The hybrid's gaps of these glasses can miss those of real films by about 2 eV either way. Silica's is 9.9 eV against a measured 8.9 (Afanas'ev and Stesmans, 2000), and MgO's barriers on GaN are 2.3 eV for holes and 0.1 for electrons, against a measured 1.2 and 2.8 (Supardan and colleagues, 2019)."], "quench_ps": 13.8, "partly_crystallised": false, "strongest_bragg_peak_of_the_cations": 0.325, "barriers_ev": {"electrons": 0.27, "holes": 2.496}, "r2scan_gap_at_one_k_point_ev": 1.751, "largest_force_left_ev_angstrom": 0.057, "structure_from_learned_potential": {"lattice_angstrom": [[9.228, 5.328, 0.0], [-9.228, 5.328, 0.0], [0.0, 0.0, 45.065]], "sites_fractional": [["Si", 0.9962, 0.504, 0.6099], ["Si", 0.1715, 0.8384, 0.6096], ["Si", 0.0057, 0.0109, 0.6092], ["Si", 0.1674, 0.3385, 0.6055], ["Si", 0.3408, 0.6734, 0.609], ["Si", 0.335, 0.1648, 0.6082], ["Si", 0.4995, 0.5016, 0.6079], ["Si", 0.6689, 0.8388, 0.6079], ["Si", 0.4994, 0.0023, 0.6066], ["Si", 0.6675, 0.3393, 0.6073], ["Si", 0.8347, 0.6681, 0.6089], ["Si", 0.8319, 0.1722, 0.6066], ["C", 0.1686, 0.6688, 0.5963], ["C", 0.3337, 0.0008, 0.593], ["C", 0.1706, 0.1716, 0.5938], ["C", 0.3349, 0.5049, 0.5939], ["C", 0.503, 0.8374, 0.5932], ["C", 0.499, 0.335, 0.5943], ["C", 0.6677, 0.6698, 0.5952], ["C", 0.8365, 0.0049, 0.5946], ["C", 0.6651, 0.1706, 0.5937], ["C", 0.8341, 0.5038, 0.5932], ["C", 0.0023, 0.8393, 0.5964], ["C", 0.0001, 0.3388, 0.594], ["Si", 0.1669, 0.667, 0.5533], ["Si", 0.3331, 0.9998, 0.5519], ["Si", 0.1673, 0.167, 0.5521], ["Si", 0.3337, 0.5012, 0.5521], ["Si", 0.5001, 0.8337, 0.552], ["Si", 0.4997, 0.3334, 0.5523], ["Si", 0.6668, 0.667, 0.5527], ["Si", 0.834, 0.0005, 0.5524], ["Si", 0.6661, 0.1674, 0.5519], ["Si", 0.8337, 0.5007, 0.5521], ["Si", 0.0005, 0.8345, 0.5532], ["Si", 0.9998, 0.3348, 0.5521], ["C", 0.1667, 0.5, 0.5384], ["C", 0.3333, 0.8333, 0.5384], ["C", 0.1667, 1.0, 0.5384], ["C", 0.3333, 0.3333, 0.5384], ["C", 0.5, 0.6667, 0.5384], ["C", 0.5, 0.1667, 0.5384], ["C", 0.6667, 0.5, 0.5384], ["C", 0.8333, 0.8333, 0.5384], ["C", 0.6667, 1.0, 0.5384], ["C", 0.8333, 0.3333, 0.5384], ["C", 0.0, 0.6667, 0.5384], ["C", 0.0, 0.1667, 0.5384], ["Si", 0.1667, 0.5, 0.4964], ["Si", 0.3333, 0.8333, 0.4964], ["Si", 0.1667, 1.0, 0.4964], ["Si", 0.3333, 0.3333, 0.4964], ["Si", 0.5, 0.6667, 0.4964], ["Si", 0.5, 0.1667, 0.4964], ["Si", 0.6667, 0.5, 0.4964], ["Si", 0.8333, 0.8333, 0.4964], ["Si", 0.6667, 1.0, 0.4964], ["Si", 0.8333, 0.3333, 0.4964], ["Si", 0.0, 0.6667, 0.4964], ["Si", 0.0, 0.1667, 0.4964], ["C", 0.1667, 0.6667, 0.4824], ["C", 0.3333, 0.0, 0.4824], ["C", 0.1667, 0.1667, 0.4824], ["C", 0.3333, 0.5, 0.4824], ["C", 0.5, 0.8333, 0.4824], ["C", 0.5, 0.3333, 0.4824], ["C", 0.6667, 0.6667, 0.4824], ["C", 0.8333, 0.0, 0.4824], ["C", 0.6667, 0.1667, 0.4824], ["C", 0.8333, 0.5, 0.4824], ["C", 0.0, 0.8333, 0.4824], ["C", 0.0, 0.3333, 0.4824], ["Si", 0.1667, 0.6667, 0.4405], ["Si", 0.3333, 0.0, 0.4405], ["Si", 0.1667, 0.1667, 0.4405], ["Si", 0.3333, 0.5, 0.4405], ["Si", 0.5, 0.8333, 0.4405], ["Si", 0.5, 0.3333, 0.4405], ["Si", 0.6667, 0.6667, 0.4405], ["Si", 0.8333, 0.0, 0.4405], ["Si", 0.6667, 0.1667, 0.4405], ["Si", 0.8333, 0.5, 0.4405], ["Si", 0.0, 0.8333, 0.4405], ["Si", 0.0, 0.3333, 0.4405], ["C", 1.0, 0.5, 0.4266], ["C", 0.1667, 0.8333, 0.4266], ["C", 0.0, 0.0, 0.4266], ["C", 0.1667, 0.3333, 0.4266], ["C", 0.3333, 0.6667, 0.4266], ["C", 0.3333, 0.1667, 0.4266], ["C", 0.5, 0.5, 0.4266], ["C", 0.6667, 0.8333, 0.4266], ["C", 0.5, 1.0, 0.4266], ["C", 0.6667, 0.3333, 0.4266], ["C", 0.8333, 0.6667, 0.4266], ["C", 0.8333, 0.1667, 0.4266], ["Si", 1.0, 0.5, 0.3846], ["Si", 0.1667, 0.8333, 0.3846], ["Si", 0.0, 0.0, 0.3846], ["Si", 0.1667, 0.3333, 0.3846], ["Si", 0.3333, 0.6667, 0.3846], ["Si", 0.3333, 0.1667, 0.3846], ["Si", 0.5, 0.5, 0.3846], ["Si", 0.6667, 0.8333, 0.3846], ["Si", 0.5, 1.0, 0.3846], ["Si", 0.6667, 0.3333, 0.3846], ["Si", 0.8333, 0.6667, 0.3846], ["Si", 0.8333, 0.1667, 0.3846], ["C", 0.1667, 0.6667, 0.3706], ["C", 0.3333, 0.0, 0.3706], ["C", 0.1667, 0.1667, 0.3706], ["C", 0.3333, 0.5, 0.3706], ["C", 0.5, 0.8333, 0.3706], ["C", 0.5, 0.3333, 0.3706], ["C", 0.6667, 0.6667, 0.3706], ["C", 0.8333, 0.0, 0.3706], ["C", 0.6667, 0.1667, 0.3706], ["C", 0.8333, 0.5, 0.3706], ["C", 0.0, 0.8333, 0.3706], ["C", 0.0, 0.3333, 0.3706], ["H", 0.1667, 0.6667, 0.3469], ["H", 0.3333, 0.0, 0.3469], ["H", 0.1667, 0.1667, 0.3469], ["H", 0.3333, 0.5, 0.3469], ["H", 0.5, 0.8333, 0.3469], ["H", 0.5, 0.3333, 0.3469], ["H", 0.6667, 0.6667, 0.3469], ["H", 0.8333, 0.0, 0.3469], ["H", 0.6667, 0.1667, 0.3469], ["H", 0.8333, 0.5, 0.3469], ["H", 0.0, 0.8333, 0.3469], ["H", 0.0, 0.3333, 0.3469], ["Si", 0.9923, 0.4949, 0.0004], ["Si", 0.1601, 0.8307, 0.9977], ["Si", 0.0042, 0.0014, 0.9984], ["Si", 0.1579, 0.3322, 0.0005], ["Si", 0.3321, 0.6672, 0.0], ["Si", 0.3363, 0.1759, 0.9987], ["Si", 0.4994, 0.502, 0.0012], ["Si", 0.6623, 0.8328, 0.9995], ["Si", 0.4976, 0.9974, 0.9993], ["Si", 0.6665, 0.3338, 0.0027], ["Si", 0.8307, 0.6651, 0.9991], ["Si", 0.83, 0.1658, 0.9997], ["C", 0.1629, 0.6654, 0.0126], ["C", 0.3301, 0.0017, 0.0111], ["C", 0.1673, 0.1692, 0.0134], ["C", 0.3291, 0.4987, 0.0135], ["C", 0.4974, 0.8331, 0.0148], ["C", 0.4994, 0.3351, 0.0149], ["C", 0.6661, 0.6682, 0.0136], ["C", 0.8338, 0.9992, 0.0124], ["C", 0.6628, 0.1636, 0.0141], ["C", 0.8321, 0.5019, 0.015], ["C", 0.997, 0.8326, 0.0133], ["C", 0.995, 0.3319, 0.0152], ["Si", 0.166, 0.6667, 0.0552], ["Si", 0.3325, 0.0003, 0.0547], ["Si", 0.1668, 0.167, 0.0555], ["Si", 0.3324, 0.4998, 0.0557], ["Si", 0.4997, 0.8335, 0.056], ["Si", 0.4994, 0.3333, 0.0563], ["Si", 0.6671, 0.6673, 0.0557], ["Si", 0.8337, 0.9997, 0.0551], ["Si", 0.666, 0.1655, 0.0559], ["Si", 0.8336, 0.5009, 0.0563], ["Si", 0.9994, 0.8332, 0.0553], ["Si", 0.9991, 0.3331, 0.0563], ["C", 0.1667, 0.5, 0.0697], ["C", 0.3333, 0.8333, 0.0697], ["C", 0.1667, 1.0, 0.0697], ["C", 0.3333, 0.3333, 0.0697], ["C", 0.5, 0.6667, 0.0697], ["C", 0.5, 0.1667, 0.0697], ["C", 0.6667, 0.5, 0.0697], ["C", 0.8333, 0.8333, 0.0697], ["C", 0.6667, 1.0, 0.0697], ["C", 0.8333, 0.3333, 0.0697], ["C", 0.0, 0.6667, 0.0697], ["C", 0.0, 0.1667, 0.0697], ["Si", 0.1667, 0.5, 0.1117], ["Si", 0.3333, 0.8333, 0.1117], ["Si", 0.1667, 1.0, 0.1117], ["Si", 0.3333, 0.3333, 0.1117], ["Si", 0.5, 0.6667, 0.1117], ["Si", 0.5, 0.1667, 0.1117], ["Si", 0.6667, 0.5, 0.1117], ["Si", 0.8333, 0.8333, 0.1117], ["Si", 0.6667, 1.0, 0.1117], ["Si", 0.8333, 0.3333, 0.1117], ["Si", 0.0, 0.6667, 0.1117], ["Si", 0.0, 0.1667, 0.1117], ["C", 0.1667, 0.6667, 0.1257], ["C", 0.3333, 0.0, 0.1257], ["C", 0.1667, 0.1667, 0.1257], ["C", 0.3333, 0.5, 0.1257], ["C", 0.5, 0.8333, 0.1257], ["C", 0.5, 0.3333, 0.1257], ["C", 0.6667, 0.6667, 0.1257], ["C", 0.8333, 0.0, 0.1257], ["C", 0.6667, 0.1667, 0.1257], ["C", 0.8333, 0.5, 0.1257], ["C", 0.0, 0.8333, 0.1257], ["C", 0.0, 0.3333, 0.1257], ["Si", 0.1667, 0.6667, 0.1676], ["Si", 0.3333, 0.0, 0.1676], ["Si", 0.1667, 0.1667, 0.1676], ["Si", 0.3333, 0.5, 0.1676], ["Si", 0.5, 0.8333, 0.1676], ["Si", 0.5, 0.3333, 0.1676], ["Si", 0.6667, 0.6667, 0.1676], ["Si", 0.8333, 0.0, 0.1676], ["Si", 0.6667, 0.1667, 0.1676], ["Si", 0.8333, 0.5, 0.1676], ["Si", 0.0, 0.8333, 0.1676], ["Si", 0.0, 0.3333, 0.1676], ["C", 1.0, 0.5, 0.1815], ["C", 0.1667, 0.8333, 0.1815], ["C", 0.0, 0.0, 0.1815], ["C", 0.1667, 0.3333, 0.1815], ["C", 0.3333, 0.6667, 0.1815], ["C", 0.3333, 0.1667, 0.1815], ["C", 0.5, 0.5, 0.1815], ["C", 0.6667, 0.8333, 0.1815], ["C", 0.5, 1.0, 0.1815], ["C", 0.6667, 0.3333, 0.1815], ["C", 0.8333, 0.6667, 0.1815], ["C", 0.8333, 0.1667, 0.1815], ["Si", 1.0, 0.5, 0.2235], ["Si", 0.1667, 0.8333, 0.2235], ["Si", 0.0, 0.0, 0.2235], ["Si", 0.1667, 0.3333, 0.2235], ["Si", 0.3333, 0.6667, 0.2235], ["Si", 0.3333, 0.1667, 0.2235], ["Si", 0.5, 0.5, 0.2235], ["Si", 0.6667, 0.8333, 0.2235], ["Si", 0.5, 1.0, 0.2235], ["Si", 0.6667, 0.3333, 0.2235], ["Si", 0.8333, 0.6667, 0.2235], ["Si", 0.8333, 0.1667, 0.2235], ["C", 0.1667, 0.6667, 0.2375], ["C", 0.3333, 0.0, 0.2375], ["C", 0.1667, 0.1667, 0.2375], ["C", 0.3333, 0.5, 0.2375], ["C", 0.5, 0.8333, 0.2375], ["C", 0.5, 0.3333, 0.2375], ["C", 0.6667, 0.6667, 0.2375], ["C", 0.8333, 0.0, 0.2375], ["C", 0.6667, 0.1667, 0.2375], ["C", 0.8333, 0.5, 0.2375], ["C", 0.0, 0.8333, 0.2375], ["C", 0.0, 0.3333, 0.2375], ["H", 0.1667, 0.6667, 0.2612], ["H", 0.3333, 0.0, 0.2612], ["H", 0.1667, 0.1667, 0.2612], ["H", 0.3333, 0.5, 0.2612], ["H", 0.5, 0.8333, 0.2612], ["H", 0.5, 0.3333, 0.2612], ["H", 0.6667, 0.6667, 0.2612], ["H", 0.8333, 0.0, 0.2612], ["H", 0.6667, 0.1667, 0.2612], ["H", 0.8333, 0.5, 0.2612], ["H", 0.0, 0.8333, 0.2612], ["H", 0.0, 0.3333, 0.2612], ["O", 0.1949, 0.3658, 0.7435], ["O", 0.6318, 0.8889, 0.9075], ["Si", 0.123, 0.3465, 0.8071], ["Ti", 0.8078, 0.4912, 0.6672], ["O", 0.7825, 0.9283, 0.7972], ["Ti", 0.0832, 0.9701, 0.8772], ["O", 0.1688, 0.1404, 0.8516], ["O", 0.1811, 0.239, 0.7915], ["O", 0.0884, 0.7128, 0.7962], ["O", 0.193, 0.087, 0.9064], ["O", 0.675, 0.7119, 0.7525], ["Ti", 0.6895, 0.6989, 0.7131], ["O", 0.5321, 0.9964, 0.7412], ["O", 0.9697, 0.5014, 0.6458], ["O", 0.3403, 0.23, 0.747], ["O", 0.668, 0.3408, 0.9671], ["O", 0.0236, 0.0489, 0.6454], ["O", 0.3301, 0.1402, 0.6439], ["O", 0.3108, 0.3521, 0.9219], ["Ti", 0.7917, 0.0293, 0.8312], ["O", 0.0211, 0.8068, 0.7451], ["O", 0.5023, 0.502, 0.9651], ["O", 0.5368, 0.0526, 0.8847], ["O", 0.6806, 0.0579, 0.6909], ["O", 0.431, 0.188, 0.8167], ["Si", 0.0938, 0.1936, 0.6661], ["O", 0.7646, 0.3912, 0.7993], ["Ti", 0.5214, 0.8601, 0.6657], ["Ti", 0.2348, 0.0986, 0.8199], ["Ti", 0.428, 0.6473, 0.8322], ["O", 0.0877, 0.6161, 0.8616], ["O", 0.3414, 0.7684, 0.9069], ["O", 0.831, 0.6506, 0.6448], ["Si", 0.4489, 0.8469, 0.7236], ["O", 0.0574, 0.4197, 0.7847], ["O", 0.8053, 0.2199, 0.7517], ["O", 0.1167, 0.8293, 0.9006], ["Ti", 0.172, 0.7495, 0.8327], ["Ti", 0.6626, 0.1786, 0.7256], ["O", 0.6397, 0.827, 0.9635], ["O", 0.6227, 0.3187, 0.7396], ["O", 0.057, 0.0743, 0.7397], ["Ti", 0.4915, 0.8587, 0.8776], ["O", 0.9628, 0.227, 0.82], ["Si", 0.825, 0.1943, 0.6774], ["Si", 0.4461, 0.3732, 0.941], ["O", 0.3446, 0.7106, 0.7446], ["O", 0.3755, 0.6858, 0.6451], ["Ti", 0.1274, 0.6467, 0.9007], ["O", 0.9315, 0.6039, 0.9176], ["Ti", 0.9947, 0.7942, 0.9341], ["Ti", 0.7609, 0.4497, 0.9349], ["O", 0.5865, 0.4125, 0.9202], ["O", 0.4805, 0.4923, 0.6442], ["Ti", 0.976, 0.3254, 0.9399], ["Ti", 0.3042, 0.9991, 0.6728], ["Si", 0.1876, 0.2177, 0.7549], ["O", 0.3546, 0.7819, 0.8347], ["Ti", 0.3157, 0.5394, 0.7284], ["O", 0.245, 0.2623, 0.6848], ["Si", 0.0191, 0.8036, 0.7813], ["O", 0.4655, 0.1666, 0.6965], ["O", 0.7773, 0.2976, 0.9151], ["O", 0.5434, 0.7784, 0.7047], ["O", 0.8275, 0.1839, 0.642], ["O", 0.571, 0.6568, 0.8064], ["O", 0.0355, 0.009, 0.9624], ["O", 0.8328, 0.1752, 0.9639], ["O", 0.9841, 0.1644, 0.9175], ["O", 0.4584, 0.6567, 0.8693], ["O", 0.0855, 0.4687, 0.9128], ["Si", 0.0281, 0.9275, 0.722], ["O", 0.4952, 0.9783, 0.9627], ["O", 0.6705, 0.3546, 0.6436], ["O", 0.7188, 0.5516, 0.6987], ["O", 0.259, 0.4705, 0.8247], ["O", 0.1287, 0.3194, 0.9641], ["O", 0.345, 0.6775, 0.9637], ["O", 0.376, 0.872, 0.6934], ["O", 0.2434, 0.5289, 0.6929], ["O", 0.6986, 0.1387, 0.8133], ["O", 0.6647, 0.853, 0.6443], ["O", 0.6865, 0.3082, 0.8611], ["O", 0.1214, 0.9713, 0.7908], ["O", 0.8032, 0.1378, 0.8742], ["Ti", 0.4799, 0.311, 0.7186], ["Ti", 0.1531, 0.1778, 0.9347], ["O", 0.8538, 0.7312, 0.7934], ["O", 0.9737, 0.1962, 0.6871], ["O", 0.8329, 0.6566, 0.9623], ["O", 0.1748, 0.9162, 0.8447], ["O", 0.4914, 0.9914, 0.6431], ["Ti", 0.8592, 0.2947, 0.7889], ["Si", 0.6972, 0.1993, 0.885], ["Si", 0.7179, 0.7579, 0.7881], ["O", 0.9682, 0.4674, 0.9643], ["O", 0.1914, 0.8546, 0.6454], ["O", 0.1542, 0.9687, 0.6974], ["O", 0.8987, 0.9729, 0.8608], ["O", 0.1379, 0.8187, 0.9616], ["Ti", 0.8327, 0.9983, 0.8971], ["O", 0.6196, 0.8958, 0.8449], ["O", 0.8667, 0.8548, 0.7067], ["O", 0.9159, 0.884, 0.9093], ["Ti", 0.4887, 0.8275, 0.9427], ["Ti", 0.3414, 0.4562, 0.6719], ["Ti", 0.6248, 0.2568, 0.8233], ["O", 0.1658, 0.3386, 0.6427], ["O", 0.8086, 0.3258, 0.6922], ["O", 0.4541, 0.4937, 0.7093], ["O", 0.3505, 0.2156, 0.9619]]}, "structure_after_r2scan": {"lattice_angstrom": [[9.228, 5.328, 0.0], [-9.228, 5.328, 0.0], [0.0, 0.0, 45.065]], "sites_fractional": [["Si", 0.9962, 0.5013, 0.6095], ["Si", 0.1719, 0.8363, 0.6096], ["Si", 0.0051, 0.0075, 0.609], ["Si", 0.1666, 0.3354, 0.6057], ["Si", 0.3401, 0.6712, 0.6087], ["Si", 0.3355, 0.1628, 0.6082], ["Si", 0.4987, 0.4991, 0.6083], ["Si", 0.6696, 0.837, 0.6079], ["Si", 0.4995, 0.0004, 0.6069], ["Si", 0.6672, 0.3362, 0.607], ["Si", 0.8332, 0.6648, 0.6097], ["Si", 0.8324, 0.1698, 0.6065], ["C", 0.1683, 0.6669, 0.5962], ["C", 0.334, 0.999, 0.5931], ["C", 0.1706, 0.1693, 0.5939], ["C", 0.3341, 0.5023, 0.5942], ["C", 0.5031, 0.8358, 0.5933], ["C", 0.4992, 0.3333, 0.5944], ["C", 0.6674, 0.6676, 0.5955], ["C", 0.8367, 0.0031, 0.5945], ["C", 0.6655, 0.1682, 0.5937], ["C", 0.8337, 0.5019, 0.5933], ["C", 0.0015, 0.836, 0.5968], ["C", 0.0001, 0.3364, 0.594], ["Si", 0.1669, 0.6665, 0.5532], ["Si", 0.3332, 0.9995, 0.5519], ["Si", 0.1675, 0.1666, 0.5522], ["Si", 0.3335, 0.5007, 0.5522], ["Si", 0.5002, 0.8336, 0.552], ["Si", 0.4996, 0.3331, 0.5524], ["Si", 0.6668, 0.6665, 0.5528], ["Si", 0.834, 0.0002, 0.5524], ["Si", 0.666, 0.1668, 0.552], ["Si", 0.8335, 0.5005, 0.5521], ["Si", 0.0002, 0.8337, 0.5533], ["Si", 0.9998, 0.3344, 0.5521], ["C", 0.1667, 0.5, 0.5384], ["C", 0.3333, 0.8333, 0.5384], ["C", 0.1667, 1.0, 0.5384], ["C", 0.3333, 0.3333, 0.5384], ["C", 0.5, 0.6667, 0.5384], ["C", 0.5, 0.1667, 0.5384], ["C", 0.6667, 0.5, 0.5384], ["C", 0.8333, 0.8333, 0.5384], ["C", 0.6667, 1.0, 0.5384], ["C", 0.8333, 0.3333, 0.5384], ["C", 0.0, 0.6667, 0.5384], ["C", 0.0, 0.1667, 0.5384], ["Si", 0.1667, 0.5, 0.4964], ["Si", 0.3333, 0.8333, 0.4964], ["Si", 0.1667, 1.0, 0.4964], ["Si", 0.3333, 0.3333, 0.4964], ["Si", 0.5, 0.6667, 0.4964], ["Si", 0.5, 0.1667, 0.4964], ["Si", 0.6667, 0.5, 0.4964], ["Si", 0.8333, 0.8333, 0.4964], ["Si", 0.6667, 1.0, 0.4964], ["Si", 0.8333, 0.3333, 0.4964], ["Si", 0.0, 0.6667, 0.4964], ["Si", 0.0, 0.1667, 0.4964], ["C", 0.1667, 0.6667, 0.4824], ["C", 0.3333, 0.0, 0.4824], ["C", 0.1667, 0.1667, 0.4824], ["C", 0.3333, 0.5, 0.4824], ["C", 0.5, 0.8333, 0.4824], ["C", 0.5, 0.3333, 0.4824], ["C", 0.6667, 0.6667, 0.4824], ["C", 0.8333, 0.0, 0.4824], ["C", 0.6667, 0.1667, 0.4824], ["C", 0.8333, 0.5, 0.4824], ["C", 0.0, 0.8333, 0.4824], ["C", 0.0, 0.3333, 0.4824], ["Si", 0.1667, 0.6667, 0.4405], ["Si", 0.3333, 0.0, 0.4405], ["Si", 0.1667, 0.1667, 0.4405], ["Si", 0.3333, 0.5, 0.4405], ["Si", 0.5, 0.8333, 0.4405], ["Si", 0.5, 0.3333, 0.4405], ["Si", 0.6667, 0.6667, 0.4405], ["Si", 0.8333, 0.0, 0.4405], ["Si", 0.6667, 0.1667, 0.4405], ["Si", 0.8333, 0.5, 0.4405], ["Si", 0.0, 0.8333, 0.4405], ["Si", 0.0, 0.3333, 0.4405], ["C", 1.0, 0.5, 0.4266], ["C", 0.1667, 0.8333, 0.4266], ["C", 0.0, 0.0, 0.4266], ["C", 0.1667, 0.3333, 0.4266], ["C", 0.3333, 0.6667, 0.4266], ["C", 0.3333, 0.1667, 0.4266], ["C", 0.5, 0.5, 0.4266], ["C", 0.6667, 0.8333, 0.4266], ["C", 0.5, 1.0, 0.4266], ["C", 0.6667, 0.3333, 0.4266], ["C", 0.8333, 0.6667, 0.4266], ["C", 0.8333, 0.1667, 0.4266], ["Si", 1.0, 0.5, 0.3846], ["Si", 0.1667, 0.8333, 0.3846], ["Si", 0.0, 0.0, 0.3846], ["Si", 0.1667, 0.3333, 0.3846], ["Si", 0.3333, 0.6667, 0.3846], ["Si", 0.3333, 0.1667, 0.3846], ["Si", 0.5, 0.5, 0.3846], ["Si", 0.6667, 0.8333, 0.3846], ["Si", 0.5, 1.0, 0.3846], ["Si", 0.6667, 0.3333, 0.3846], ["Si", 0.8333, 0.6667, 0.3846], ["Si", 0.8333, 0.1667, 0.3846], ["C", 0.1667, 0.6667, 0.3706], ["C", 0.3333, 0.0, 0.3706], ["C", 0.1667, 0.1667, 0.3706], ["C", 0.3333, 0.5, 0.3706], ["C", 0.5, 0.8333, 0.3706], ["C", 0.5, 0.3333, 0.3706], ["C", 0.6667, 0.6667, 0.3706], ["C", 0.8333, 0.0, 0.3706], ["C", 0.6667, 0.1667, 0.3706], ["C", 0.8333, 0.5, 0.3706], ["C", 0.0, 0.8333, 0.3706], ["C", 0.0, 0.3333, 0.3706], ["H", 0.1667, 0.6667, 0.3469], ["H", 0.3333, 0.0, 0.3469], ["H", 0.1667, 0.1667, 0.3469], ["H", 0.3333, 0.5, 0.3469], ["H", 0.5, 0.8333, 0.3469], ["H", 0.5, 0.3333, 0.3469], ["H", 0.6667, 0.6667, 0.3469], ["H", 0.8333, 0.0, 0.3469], ["H", 0.6667, 0.1667, 0.3469], ["H", 0.8333, 0.5, 0.3469], ["H", 0.0, 0.8333, 0.3469], ["H", 0.0, 0.3333, 0.3469], ["Si", 0.9934, 0.4925, 0.0004], ["Si", 0.1605, 0.8286, 0.998], ["Si", 0.0051, 0.9999, 0.9991], ["Si", 0.1595, 0.3299, 0.0009], ["Si", 0.3328, 0.6656, 0.0001], ["Si", 0.3368, 0.1732, 0.9992], ["Si", 0.4993, 0.4995, 0.0009], ["Si", 0.6633, 0.8311, 0.0001], ["Si", 0.4984, 0.9958, 0.9994], ["Si", 0.6668, 0.3321, 0.0025], ["Si", 0.8315, 0.6636, 0.9994], ["Si", 0.8306, 0.1639, 0.0001], ["C", 0.1636, 0.6636, 0.0125], ["C", 0.3307, 0.9997, 0.0111], ["C", 0.1684, 0.1676, 0.0138], ["C", 0.3302, 0.4974, 0.0134], ["C", 0.498, 0.8317, 0.0149], ["C", 0.5002, 0.3337, 0.0149], ["C", 0.666, 0.6658, 0.0135], ["C", 0.8343, 0.9976, 0.0127], ["C", 0.6634, 0.1624, 0.0141], ["C", 0.8327, 0.4999, 0.0148], ["C", 0.9979, 0.8309, 0.0135], ["C", 0.9963, 0.3301, 0.0153], ["Si", 0.1659, 0.6661, 0.0552], ["Si", 0.3326, 0.9999, 0.0548], ["Si", 0.1671, 0.1668, 0.0557], ["Si", 0.3325, 0.4995, 0.0557], ["Si", 0.4997, 0.8332, 0.0561], ["Si", 0.4996, 0.3331, 0.0563], ["Si", 0.6669, 0.6667, 0.0557], ["Si", 0.8337, 0.9994, 0.0552], ["Si", 0.6659, 0.1652, 0.0559], ["Si", 0.8337, 0.5005, 0.0562], ["Si", 0.9994, 0.8327, 0.0554], ["Si", 0.9993, 0.3327, 0.0563], ["C", 0.1667, 0.5, 0.0697], ["C", 0.3333, 0.8333, 0.0697], ["C", 0.1667, 1.0, 0.0697], ["C", 0.3333, 0.3333, 0.0697], ["C", 0.5, 0.6667, 0.0697], ["C", 0.5, 0.1667, 0.0697], ["C", 0.6667, 0.5, 0.0697], ["C", 0.8333, 0.8333, 0.0697], ["C", 0.6667, 1.0, 0.0697], ["C", 0.8333, 0.3333, 0.0697], ["C", 0.0, 0.6667, 0.0697], ["C", 0.0, 0.1667, 0.0697], ["Si", 0.1667, 0.5, 0.1117], ["Si", 0.3333, 0.8333, 0.1117], ["Si", 0.1667, 1.0, 0.1117], ["Si", 0.3333, 0.3333, 0.1117], ["Si", 0.5, 0.6667, 0.1117], ["Si", 0.5, 0.1667, 0.1117], ["Si", 0.6667, 0.5, 0.1117], ["Si", 0.8333, 0.8333, 0.1117], ["Si", 0.6667, 1.0, 0.1117], ["Si", 0.8333, 0.3333, 0.1117], ["Si", 0.0, 0.6667, 0.1117], ["Si", 0.0, 0.1667, 0.1117], ["C", 0.1667, 0.6667, 0.1257], ["C", 0.3333, 0.0, 0.1257], ["C", 0.1667, 0.1667, 0.1257], ["C", 0.3333, 0.5, 0.1257], ["C", 0.5, 0.8333, 0.1257], ["C", 0.5, 0.3333, 0.1257], ["C", 0.6667, 0.6667, 0.1257], ["C", 0.8333, 0.0, 0.1257], ["C", 0.6667, 0.1667, 0.1257], ["C", 0.8333, 0.5, 0.1257], ["C", 0.0, 0.8333, 0.1257], ["C", 0.0, 0.3333, 0.1257], ["Si", 0.1667, 0.6667, 0.1676], ["Si", 0.3333, 0.0, 0.1676], ["Si", 0.1667, 0.1667, 0.1676], ["Si", 0.3333, 0.5, 0.1676], ["Si", 0.5, 0.8333, 0.1676], ["Si", 0.5, 0.3333, 0.1676], ["Si", 0.6667, 0.6667, 0.1676], ["Si", 0.8333, 0.0, 0.1676], ["Si", 0.6667, 0.1667, 0.1676], ["Si", 0.8333, 0.5, 0.1676], ["Si", 0.0, 0.8333, 0.1676], ["Si", 0.0, 0.3333, 0.1676], ["C", 1.0, 0.5, 0.1815], ["C", 0.1667, 0.8333, 0.1815], ["C", 0.0, 0.0, 0.1815], ["C", 0.1667, 0.3333, 0.1815], ["C", 0.3333, 0.6667, 0.1815], ["C", 0.3333, 0.1667, 0.1815], ["C", 0.5, 0.5, 0.1815], ["C", 0.6667, 0.8333, 0.1815], ["C", 0.5, 1.0, 0.1815], ["C", 0.6667, 0.3333, 0.1815], ["C", 0.8333, 0.6667, 0.1815], ["C", 0.8333, 0.1667, 0.1815], ["Si", 1.0, 0.5, 0.2235], ["Si", 0.1667, 0.8333, 0.2235], ["Si", 0.0, 0.0, 0.2235], ["Si", 0.1667, 0.3333, 0.2235], ["Si", 0.3333, 0.6667, 0.2235], ["Si", 0.3333, 0.1667, 0.2235], ["Si", 0.5, 0.5, 0.2235], ["Si", 0.6667, 0.8333, 0.2235], ["Si", 0.5, 1.0, 0.2235], ["Si", 0.6667, 0.3333, 0.2235], ["Si", 0.8333, 0.6667, 0.2235], ["Si", 0.8333, 0.1667, 0.2235], ["C", 0.1667, 0.6667, 0.2375], ["C", 0.3333, 0.0, 0.2375], ["C", 0.1667, 0.1667, 0.2375], ["C", 0.3333, 0.5, 0.2375], ["C", 0.5, 0.8333, 0.2375], ["C", 0.5, 0.3333, 0.2375], ["C", 0.6667, 0.6667, 0.2375], ["C", 0.8333, 0.0, 0.2375], ["C", 0.6667, 0.1667, 0.2375], ["C", 0.8333, 0.5, 0.2375], ["C", 0.0, 0.8333, 0.2375], ["C", 0.0, 0.3333, 0.2375], ["H", 0.1667, 0.6667, 0.2612], ["H", 0.3333, 0.0, 0.2612], ["H", 0.1667, 0.1667, 0.2612], ["H", 0.3333, 0.5, 0.2612], ["H", 0.5, 0.8333, 0.2612], ["H", 0.5, 0.3333, 0.2612], ["H", 0.6667, 0.6667, 0.2612], ["H", 0.8333, 0.0, 0.2612], ["H", 0.6667, 0.1667, 0.2612], ["H", 0.8333, 0.5, 0.2612], ["H", 0.0, 0.8333, 0.2612], ["H", 0.0, 0.3333, 0.2612], ["O", 0.1846, 0.3421, 0.7427], ["O", 0.6372, 0.8781, 0.908], ["Si", 0.1395, 0.3233, 0.8083], ["Ti", 0.8082, 0.4805, 0.6668], ["O", 0.7928, 0.9052, 0.7977], ["Ti", 0.0917, 0.9558, 0.8769], ["O", 0.1832, 0.122, 0.8507], ["O", 0.1992, 0.2233, 0.7905], ["O", 0.0974, 0.6925, 0.7959], ["O", 0.1925, 0.0699, 0.907], ["O", 0.6762, 0.6975, 0.7525], ["Ti", 0.6904, 0.6878, 0.7131], ["O", 0.5439, 0.9848, 0.7425], ["O", 0.969, 0.496, 0.6455], ["O", 0.358, 0.2342, 0.7446], ["O", 0.6682, 0.335, 0.9667], ["O", 0.023, 0.0416, 0.6454], ["O", 0.3342, 0.1381, 0.644], ["O", 0.3091, 0.3397, 0.9215], ["Ti", 0.8032, 0.0089, 0.8312], ["O", 0.0371, 0.7892, 0.7447], ["O", 0.5004, 0.4958, 0.9647], ["O", 0.5412, 0.0345, 0.8833], ["O", 0.6852, 0.0547, 0.6914], ["O", 0.4421, 0.1612, 0.8145], ["Si", 0.0924, 0.1862, 0.6657], ["O", 0.782, 0.3728, 0.7985], ["Ti", 0.5211, 0.852, 0.6652], ["Ti", 0.2463, 0.0757, 0.819], ["Ti", 0.4385, 0.6219, 0.8339], ["O", 0.0898, 0.6007, 0.861], ["O", 0.3432, 0.7546, 0.9054], ["O", 0.8256, 0.6413, 0.6457], ["Si", 0.4603, 0.8376, 0.7238], ["O", 0.078, 0.4066, 0.7875], ["O", 0.8252, 0.2069, 0.7518], ["O", 0.112, 0.8101, 0.8997], ["Ti", 0.1831, 0.7302, 0.8322], ["Ti", 0.6753, 0.1661, 0.7271], ["O", 0.6425, 0.8247, 0.964], ["O", 0.6363, 0.3032, 0.7418], ["O", 0.0703, 0.0552, 0.7403], ["Ti", 0.4973, 0.8408, 0.8773], ["O", 0.9776, 0.2013, 0.8198], ["Si", 0.828, 0.1901, 0.6773], ["Si", 0.4455, 0.3659, 0.9409], ["O", 0.3572, 0.6992, 0.7445], ["O", 0.3756, 0.6857, 0.645], ["Ti", 0.13, 0.6352, 0.9002], ["O", 0.928, 0.589, 0.9179], ["Ti", 0.9901, 0.7771, 0.9351], ["Ti", 0.7574, 0.4305, 0.9334], ["O", 0.5841, 0.402, 0.9198], ["O", 0.4802, 0.4881, 0.6446], ["Ti", 0.9804, 0.3169, 0.9411], ["Ti", 0.3159, 0.9971, 0.6717], ["Si", 0.2007, 0.2057, 0.7534], ["O", 0.3644, 0.7546, 0.8357], ["Ti", 0.3034, 0.5196, 0.7284], ["O", 0.2424, 0.2517, 0.6845], ["Si", 0.0263, 0.781, 0.7808], ["O", 0.4794, 0.1692, 0.6956], ["O", 0.7717, 0.2792, 0.9141], ["O", 0.5584, 0.7783, 0.7039], ["O", 0.8284, 0.1791, 0.6421], ["O", 0.5821, 0.6354, 0.8075], ["O", 0.0391, 0.0081, 0.9633], ["O", 0.8334, 0.1704, 0.9643], ["O", 0.9851, 0.1536, 0.9182], ["O", 0.4744, 0.6391, 0.8709], ["O", 0.0842, 0.4578, 0.9128], ["Si", 0.0401, 0.91, 0.722], ["O", 0.4974, 0.9752, 0.9627], ["O", 0.671, 0.3464, 0.6435], ["O", 0.6974, 0.5224, 0.7002], ["O", 0.2724, 0.4414, 0.8277], ["O", 0.1315, 0.3141, 0.9643], ["O", 0.3469, 0.6759, 0.9637], ["O", 0.3856, 0.8668, 0.6945], ["O", 0.2391, 0.5181, 0.6925], ["O", 0.7146, 0.1209, 0.8127], ["O", 0.6677, 0.8503, 0.6443], ["O", 0.6921, 0.2891, 0.8592], ["O", 0.1215, 0.9473, 0.7917], ["O", 0.8108, 0.1232, 0.8737], ["Ti", 0.5103, 0.3169, 0.7181], ["Ti", 0.1538, 0.1656, 0.9349], ["O", 0.8583, 0.7038, 0.7915], ["O", 0.9738, 0.1879, 0.6873], ["O", 0.8347, 0.6563, 0.9627], ["O", 0.1893, 0.8973, 0.8447], ["O", 0.4916, 0.989, 0.6437], ["Ti", 0.8793, 0.2783, 0.789], ["Si", 0.701, 0.1815, 0.8836], ["Si", 0.7248, 0.7356, 0.7881], ["O", 0.9711, 0.4614, 0.9644], ["O", 0.1959, 0.851, 0.6455], ["O", 0.1662, 0.9577, 0.6973], ["O", 0.9106, 0.9578, 0.8615], ["O", 0.1383, 0.8139, 0.9617], ["Ti", 0.8387, 0.9851, 0.8979], ["O", 0.6307, 0.878, 0.8456], ["O", 0.8754, 0.8316, 0.7076], ["O", 0.9154, 0.8711, 0.9112], ["Ti", 0.494, 0.8249, 0.9432], ["Ti", 0.3408, 0.4444, 0.6726], ["Ti", 0.6373, 0.2366, 0.8211], ["O", 0.1629, 0.3325, 0.6429], ["O", 0.8152, 0.3229, 0.6925], ["O", 0.4479, 0.4882, 0.71], ["O", 0.3508, 0.2101, 0.9621]]}, "definitions": "The barrier for holes is the channel's valence edge less the insulator's, and that for electrons is the insulator's conduction edge less the channel's. By our own rule, the glass's valence edge passes over one filled level for every 20 anions, which in oxides usually puts it 0.2 to 0.7 eV under the highest, and with nitrogen can put it further. Its conduction edge passes over up to as many empty levels that are spread over fewer than ten atoms.", "run_times": ["r²SCAN and HSE06 on the channel's crystal (8 atoms): 8 s on 16 vCPUs (Intel Xeon).", "melt, quench and vibrations of the glass with PET-MAD, 6 runs (108 atoms): 1,566 to 6,342 s each on 4 vCPUs (AMD EPYC, Intel Xeon).", "r²SCAN relaxation of the glass in the DFT code, 6 runs (108 atoms): 240 to 844 s each on 16 vCPUs (AMD EPYC, Intel Xeon).", "levels of the glass in the DFT code, once with HSE06 and twice with dielectric-dependent PBE0, 6 runs (108 atoms): 323 to 597 s each on 16 vCPUs (AMD EPYC, Intel Xeon).", "melt and quench of the insulator on the channel with PET-MAD, 10 runs (279 atoms): 758 to 2,045 s each on 16 vCPUs (AMD EPYC, Intel Xeon).", "r²SCAN relaxation of the stack in the DFT code, 10 runs (375 atoms): 203 to 342 s each on 16 vCPUs (AMD EPYC, Intel Xeon)."]}